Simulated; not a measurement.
{"formula": "EuRh3B2", "space_group": "P6/mmm", "property": "Mössbauer parameters", "of": {"nucleus": "151Eu"}, "method": {"name": "r²SCAN", "program": "dft", "known_error": "In our tests its isomer shifts missed 26 measured ones by 1.3 mm/s on average, of a range of 14."}, "notes": ["The parameters are for atoms at rest. Velocities are for the γ ray of 21.54 keV. The coupling is eQVzz, for the ground level's tabulated quadrupole moment Q of +903 mb (Stone, IAEA, INDC(NDS)-0833, 2021).", "The isomer shift is against EuF₃, from the density at the nucleus by a straight line that is fitted to the measured shifts of 26 sites. It spreads the shifts of Eu(II) about half as widely again as they are measured. For Eu(III) it has held only in oxides and a fluoride. Beside Cl and Br, r²SCAN left that ion partly divalent, and its shift 4 mm/s too low. We haven't compared this nucleus's calculated couplings with measured ones.", "Spin–orbit coupling is left out, which can move the gradients at and beside Eu. In our tests it moved some heavy elements' by next to nothing, and Bi's in Bi₂Se₃ by over half.", "The gradients are those of the magnetic state, whose order, uneven filling of the orbitals or slight distortion can give a site a gradient or an asymmetry that the structure's symmetry forbids.", "In a metal, Eu that is really trivalent or of intermediate valence can come out too nearly divalent, with a shift that is several mm/s too low.", "The remaining notes are on the crystal's structure and ground state.", "r²SCAN puts Eu's filled 4f levels too high, which narrows the gap of a compound of divalent Eu or closes it, and its volume can be 5% too small. It also binds trivalent Eu too weakly, by about 0.6 eV for each Eu atom beyond its usual error, in our test against measurement.", "r²SCAN can choose the wrong magnetic order in a metal."], "values": {"sites": {"Eu": {"isomer_shift_mm_per_s": -6.0, "quadrupole_coupling_mm_per_s": 44.26, "Vzz_1e21_V_per_m2": 35.2, "asymmetry": 0, "Vzz_axis": "along c (towards a neighbouring Eu)"}}}, "structure": {"cell": {"a": 5.609, "c": 2.929}, "sites": [["Eu", "1a", 0, 0, 0], ["Rh", "3g", 0.5, 0, 0.5], ["B", "2c", "1/3", "2/3", 0]], "relaxed_in": "r²SCAN", "starting_structure": "a measured one from the Crystallography Open Database"}, "ground_state": {"method": "r²SCAN", "program": "dft", "energy_above_hull_meV_per_atom": 0, "magnetic_order": "ferromagnetic"}, "notes_on_the_results": {"notes": ["No hyperfine field is given, since in our tests at Eu and Gd its contact part was 3 to 8 times the whole measured field."]}, "run_times": {"this_property": ["r²SCAN single point with electric field gradients, 2 runs (6 atoms, spin-polarised): 22 s (3,168 k-points) and 34 s (6,300 k-points) on 16 vCPUs (AMD EPYC)."]}}